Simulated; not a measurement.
{"formula": "NiBi3", "space_group": "Pnma", "property": "vacancy", "of": {"defect": "Ni vacancy", "charge": 0}, "method": {"name": "r²SCAN+rVV10 supercell, relaxed in a fixed cell", "program": "dft", "known_error": "In 25 pure metals the vacancy's energy was 0.3 eV from the measured one on average and up to 1.1 eV off; no alloy or metallic compound was checked, and of magnetic compounds only two oxides, whose O vacancies were 0.3 and 0.9 eV too high."}, "notes": ["It is in a supercell of 48 atoms that repeats every 9.8 Å.", "In the compound the chemical potential of Ni is at most its element's, and wherever it is lower, the vacancy costs less by as much.", "The values leave out spin–orbit coupling."], "structure": {"cell": {"a": 8.84, "b": 4.139, "c": 11.42}, "sites": [["Ni", "4c", 0.0901, 0.25, 0.0176], ["Bi", "4c", 0.3061, 0.25, 0.3873], ["Bi", "4c", 0.3828, 0.25, 0.083], ["Bi", "4c", 0.4044, 0.25, 0.6736]], "relaxed_in": "r²SCAN+rVV10", "starting_structure": "a calculated one from the Materials Project"}, "values": {"formation_energy_with_its_atom_put_in_its_element_eV": 0.31, "the_same_with_no_atom_moved_eV": 0.5, "element_as": "ferromagnetic fcc Ni (space group Fm-3m)", "change_of_net_moment_muB": 0.0}, "ground_state": {"method": "r²SCAN+rVV10", "program": "dft", "energy_above_hull_meV_per_atom": 13, "magnetic_order": "none"}, "notes_on_the_results": {"notes": ["Relaxing moves the nearest atoms: 2 Ni by 0.06 Å outwards; 7 Bi by 0.01 to 0.25 Å inwards.", "A learned potential (PET-OMat) gave DFT its first guess, and found no other low minimum by pushing the atoms around this vacancy."]}, "run_times": {"this_property": ["The learned potential PET-OMat, relaxations of a supercell with a vacancy (47 atoms, 1 defect position): 18 s on 16 vCPUs (AMD EPYC).", "r²SCAN+rVV10 relaxation in a fixed cell, 2 runs (18 k-points, 5 steps): 65 s (48 atoms) and 2.0 min (47 atoms) on 16 vCPUs (AMD EPYC).", "r²SCAN+rVV10 single point, 5 runs: from 32 s (47 atoms, 18 k-points) to 5.9 min (47 atoms, 120 k-points) on 16 vCPUs (AMD EPYC), summing to 13 min.", "r²SCAN+rVV10 single point (47 atoms, 18 k-points, spin-polarised): 6 s on one H100 GPU.", "r²SCAN+rVV10 single point (16 atoms, 54 k-points): 25 s on 4 vCPUs (Intel Xeon Platinum 8488C).", "Together these used 4.5 vCPU-hours and 6 s of an H100.", "Its runs, timed or not, include those on the perfect crystal, but not any shared ones behind its element's energy."]}}